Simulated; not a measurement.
{"formula": "Na2SrAl4Si4O16", "space_group": "Iba2", "property": "elastic stiffness", "method": {"name": "r²SCAN, from the stresses under small strains with the atoms relaxed, at 0 K", "program": "dft", "known_error": "In our tests of r²SCAN on semiconductors and insulators without moments, the bulk modulus was typically 6% from the measured one (167 crystals), and the shear modulus 4%, mostly too high (57)."}, "notes": ["The remaining notes are on the crystal's structure and ground state.", "The gap in r²SCAN is typically 20 to 30% too narrow, by our tests."], "caution": "Some of these results are doubtful; see the notes after them.", "structure": {"cell": {"a": 8.416, "b": 9.863, "c": 16.753}, "sites": [["Na", "8c", 0.0385, 0.177, 0], ["Sr", "4a", 0, 0, 0.2503], ["Al", "8c", 0.0692, 0.3078, 0.3411], ["Al", "8c", 0.2232, 0.4527, 0.0936], ["Si", "8c", 0.0758, 0.2998, 0.6585], ["Si", "8c", 0.237, 0.4475, 0.9062], ["O", "8c", 0.0028, 0.2799, 0.7464], ["O", "8c", 0.0529, 0.354, 0.0939], ["O", "8c", 0.0779, 0.357, 0.9083], ["O", "8c", 0.1143, 0.1427, 0.3735], ["O", "8c", 0.1197, 0.1458, 0.6305], ["O", "8c", 0.2169, 0.0038, 0.4964], ["O", "8c", 0.2249, 0.405, 0.6567], ["O", "8c", 0.2265, 0.4235, 0.3459]], "relaxed_in": "r²SCAN", "starting_structure": "a measured one from the Crystallography Open Database"}, "values": {"bulk_modulus_GPa": null, "shear_modulus_GPa": null, "young_modulus_GPa": null, "poisson_ratio": null, "elastically_stable": null, "elastic_constants_GPa": null, "density_g_per_cm3": 2.91}, "measured": ["Measured: density 2.943 g/cm³ (stronalsite, minor Ba present, X-ray cell)."], "ground_state": {"method": "r²SCAN", "program": "dft", "energy_above_hull_meV_per_atom": 0, "magnetic_order": "none"}, "notes_on_the_results": {"notes": ["A strain of about 1% moves atoms by up to 0.16 Å, too far for the stresses to be taken as linear in it, so there are no reliable elastic constants. The crystal is very soft along that motion, or unstable. Atoms of the site Sr move furthest, one of them roughly along a, under the strain ε₁ = +1%, ε₄ = +1.5% (x along a and y in the plane of a and b).", "A linear fit to the stresses all the same gives, in GPa, C₁₁ = 83.2, C₁₂ = 53.5, C₁₃ = 33.5, C₂₂ = 163, C₂₃ = 54.7, C₃₃ = 160, C₄₄ = 24.1, C₅₅ = 44.1, C₆₆ = 45.6 (atoms relaxed under strains of about 1%, x along a and y in the plane of a and b). Hill's mean of those gives a bulk modulus of 71.9 GPa and a shear modulus of 38.2 GPa. These numbers may be far off, and don't count as results."]}, "run_times": {"this_property": ["r²SCAN relaxation in a fixed cell for the elastic constants, 3 runs (54 atoms, 32 k-points): from 51 s to 70 s (both of those: 5 steps) on 16 vCPUs, summing to 3.0 min.", "r²SCAN relaxation in a fixed cell for the elastic constants, 3 runs (54 atoms, 32 k-points, 5 steps): 6 s each on one H100 GPU, summing to 17 s.", "Together these used 49 vCPU-minutes and 17 s of an H100."]}}